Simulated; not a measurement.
{"formula": "Nb12In3Ga", "space_group": "Pmmm", "property": "relaxed structure and formation energy", "method": {"name": "r²SCAN", "program": "dft", "known_error": "On alloys and other crystals with few anions or none in our tests, it missed measured formation enthalpies by 0.05 eV per atom and volumes by 1.5% on average. Its competing phases and elements may have used any of our builds. Put on one zero, their energies agreed within 0.13 meV per atom in nine of ten, but about one magnetic run in fifty ended in another state."}, "notes": ["A learned potential took the relaxation's first steps, and DFT finished it. No distortion of lower symmetry was looked for, except any that an order of spins or orbitals brings, so the crystal may be unstable against one.", "The hull is built from a list of measured and predicted phases of these elements, in the same method. Most of those were relaxed by a learned potential and then loosely by DFT, which in a few left the potential's cell as it was.", "In our tests the cohesive energies of 22 transition metals missed by 0.4 eV per atom on average, and a compound carries its elements' errors in proportion.", "The states at the Fermi level are averaged over about 0.1 eV.", "A label such as Nb1 counts that element's sites, in the structure's order.", "The formation energy is relative to bcc Nb, tetragonal In and α-Ga.", "Our list of phases has no other structure of this formula, so none was compared."], "values": {"formation_energy_eV_per_atom": -0.095, "energy_above_hull_meV_per_atom": 39, "cohesive_energy_eV_per_atom": 5.55, "band_gap_eV": 0.0, "states_at_fermi_level_per_eV_per_atom": 1.38, "unenhanced_sommerfeld_coefficient_mJ_per_K2_per_mol_of_atoms": 3.26, "density_g_per_cm3": 8.66, "volume_Å3_per_atom": 18.33, "magnetic_order": "none", "dimensions_of_bonding": 3, "is_polar": false, "nearest_neighbours_Å": {"Nb–Nb": 2.49, "Nb–Ga": 2.85, "Nb–In": 2.94}, "neighbours": {"Nb1 and Nb3": "10 Nb (2 at 2.60 to 2.69 and 8 at 3.24 to 3.32 Å) and 4 In at 2.94 to 2.96 Å", "Nb2 and Nb4": "10 Nb (2 at 2.49 to 2.78 and 8 at 3.13 to 3.25 Å), 2 Ga at 2.92 Å and 2 In at 2.97 Å", "Nb5": "10 Nb (2 at 2.61 to 2.68 and 8 at 3.13 to 3.32 Å), 1 Ga at 2.85 Å and 3 In (2 at 2.96 and 1 at 3.02 Å)", "In1 and In2": "12 Nb at 2.94 to 3.02 Å [icosahedron]", "Ga": "12 Nb (4 at 2.85 and 8 at 2.92 Å) [distorted icosahedron]"}, "lowest_mixture_of_other_formulas": [{"formula": "Nb3In", "space_group": "P4/mmm", "share_of_atoms": 0.75, "formation_energy_eV_per_atom": -0.085, "structure_is_from": "Alexandria"}, {"formula": "Nb3Ga2", "space_group": "P4/mbm", "share_of_atoms": 0.156, "formation_energy_eV_per_atom": -0.449, "structure_is_from": "the Materials Project"}, {"formula": "Nb", "share_of_atoms": 0.094}], "energy_above_that_mixture_meV_per_atom": 39}, "structure": {"cell": {"a": 5.268, "b": 5.288, "c": 10.525}, "sites": [["Nb", "2i", 0.2465, 0, 0], ["Nb", "2j", 0.2637, 0, 0.5], ["Nb", "2r", 0, 0.5, 0.1277], ["Nb", "2r", 0, 0.5, 0.3793], ["Nb", "4v", 0.5, 0.2533, 0.2588], ["In", "1f", 0.5, 0.5, 0], ["In", "2q", 0, 0, 0.2506], ["Ga", "1h", 0.5, 0.5, 0.5]], "relaxed_in": "r²SCAN", "before_relaxation": {"source": "a calculated one from the Alexandria database", "space_group": "Pmmm", "cell": {"a": 5.311, "b": 5.318, "c": 10.573}, "sites": [["Nb", "2i", 0.2481, 0, 0], ["Nb", "2j", 0.2598, 0, 0.5], ["Nb", "2r", 0, 0.5, 0.1266], ["Nb", "2r", 0, 0.5, 0.3784], ["Nb", "4v", 0.5, 0.2522, 0.2578], ["In", "1f", 0.5, 0.5, 0], ["In", "2q", 0, 0, 0.2503], ["Ga", "1h", 0.5, 0.5, 0.5]]}}, "notes_on_the_results": {"notes": ["No lower state came from starting with parallel or opposed spins."]}, "run_times": {"relaxation_and_ground_state": ["The learned potential PET-MAD, first guess at the structure, which DFT may not use (16 atoms): 13 s on 4 vCPUs (AMD EPYC).", "r²SCAN single point, 2 runs (16 atoms): 23 s (144 k-points, light settings) and 36 s (36 k-points, spin-polarised) on 4 vCPUs (Intel Xeon).", "r²SCAN single point, 13 runs (16 atoms): from 13 s to 71 s (both of those: 144 k-points, spin-polarised, light settings) on 16 vCPUs, summing to 5.7 min.", "r²SCAN relaxation (16 atoms, 144 k-points, 6 steps): 31 s on 16 vCPUs (Intel Xeon).", "r²SCAN single point with band energies (16 atoms, 144 k-points, bands at 162 k-points): 27 s on 16 vCPUs (Intel Xeon).", "Together these used 1.8 vCPU-hours."]}}